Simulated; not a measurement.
{"formula": "Au3Zn2Al", "space_group": "Cmmm", "property": "relaxed structure and formation energy", "method": {"name": "r²SCAN", "program": "our DFT code", "known_error": "On alloys and other crystals with few anions or none in our tests, it missed measured formation enthalpies by 0.05 eV per atom and volumes by 1.5% on average. Its competing phases and elements may have used any of our builds. Put on one zero, their energies agreed within 0.13 meV per atom in nine of ten, but about one magnetic run in fifty ended in another state."}, "notes": ["A learned potential took the relaxation's first steps, and DFT finished it. No distortion of lower symmetry was looked for, except any that an order of spins or orbitals brings, so the crystal may be unstable against one.", "The values with spin–orbit coupling rest on a further run, with no atom moved. All the others leave it out. In our tests on six compounds, our DFT code and VASP differed by 0.01 eV per atom on average in the coupling's effect on the formation energy.", "The hull is built from a list of measured and predicted phases of these elements, in the same method. Most of those were relaxed by a learned potential and then loosely by DFT, which in a few left the potential's cell as it was.", "In our tests the cohesive energies of 22 transition metals missed by 0.4 eV per atom on average, and a compound carries its elements' errors in proportion.", "The states at the Fermi level are averaged over about 0.1 eV.", "A label such as Au1 counts that element's sites, in the structure's order.", "The formation energy is relative to fcc Au, hcp Zn and fcc Al.", "Our list of phases has no other structure of this formula, so none was compared."], "values": {"formation_energy_eV_per_atom": -0.253, "energy_above_hull_meV_per_atom": 39, "cohesive_energy_eV_per_atom": 3.05, "band_gap_eV": 0.0, "states_at_fermi_level_per_eV_per_atom": 0.2, "unenhanced_sommerfeld_coefficient_mJ_per_K2_per_mol_of_atoms": 0.48, "density_g_per_cm3": 13.17, "volume_Å3_per_atom": 15.73, "magnetic_order": "none", "formation_energy_with_spin_orbit_eV_per_atom": -0.266, "band_gap_with_spin_orbit_eV": 0.0, "states_at_fermi_level_with_spin_orbit_per_eV_per_atom": 0.21, "dimensions_of_bonding": 3, "is_polar": false, "nearest_neighbours_Å": {"Au–Al": 2.69, "Au–Zn": 2.74}, "neighbours": {"Au1": "4 Al at 2.73 Å, 4 Zn at 2.78 Å and 6 Au (4 at 3.12 and 2 at 3.15 Å)", "Au2": "2 Al at 2.69 Å, 6 Zn at 2.74 Å and 4 Au (2 at 3.12 and 2 at 3.15 Å)", "Zn": "8 Au (6 at 2.74 and 2 at 2.78 Å), 4 Zn (2 at 3.08 and 2 at 3.15 Å) and 2 Al at 3.20 Å", "Al": "8 Au (4 at 2.69 and 4 at 2.73 Å), 2 Al at 3.15 Å and 4 Zn at 3.20 Å"}, "lowest_mixture_of_other_formulas": [{"formula": "AuZn", "space_group": "P2_13", "share_of_atoms": 0.381, "formation_energy_eV_per_atom": -0.232, "structure_is_by_analogy": true}, {"formula": "Au2Zn2Al", "space_group": "P2_1/m", "share_of_atoms": 0.357, "formation_energy_eV_per_atom": -0.313, "structure_is_from": "our own calculations"}, {"formula": "Au7Al4", "space_group": "P2_1/m", "share_of_atoms": 0.262, "formation_energy_eV_per_atom": -0.349, "structure_is_from": "our own calculations"}], "energy_above_that_mixture_meV_per_atom": 39}, "structure": {"cell": {"a": 4.467, "b": 13.419, "c": 3.15}, "sites": [["Au", "2a", 0, 0, 0], ["Au", "4i", 0, 0.3378, 0], ["Zn", "4j", 0, 0.1707, 0.5], ["Al", "2c", 0.5, 0, 0.5]], "relaxed_in": "r²SCAN", "before_relaxation": {"source": "a calculated one from the Alexandria database", "space_group": "Cmmm", "cell": {"a": 4.586, "b": 13.935, "c": 3.069}, "sites": [["Au", "2a", 0, 0, 0], ["Au", "4i", 0, 0.3403, 0], ["Zn", "4j", 0, 0.1729, 0.5], ["Al", "2c", 0.5, 0, 0.5]]}}, "notes_on_the_results": {"notes": ["The AuZn in the mixture lies 10 meV per atom below a measured form, which is in space group Pm-3m (COD 1510322).", "No lower state came from starting with parallel spins."]}, "run_times": {"relaxation_and_ground_state": ["The learned potential PET-MAD, first guess at the structure, which DFT may not use (6 atoms): 11 s on 4 vCPUs (AMD EPYC).", "Our DFT code, r²SCAN single point, 5 runs (6 atoms): from 6 s (320 k-points, light settings) to 13 s (972 k-points) on 4 vCPUs (AMD EPYC), summing to 49 s.", "Our DFT code, r²SCAN relaxation, 2 runs (6 atoms, 384 k-points): 10 s (2 steps) and 23 s (8 steps) on 4 vCPUs (AMD EPYC).", "Our DFT code, r²SCAN relaxation (6 atoms, 972 k-points, 11 steps): 21 s on 16 vCPUs (AMD EPYC).", "Our DFT code, r²SCAN single point with band energies (6 atoms, 432 k-points, bands at 367 k-points): 5 s on 16 vCPUs (AMD EPYC).", "Our DFT code, r²SCAN single point with density of states (6 atoms, 243 k-points, 1,944-point k-mesh for the density of states): 12 s on 4 vCPUs (AMD EPYC).", "Our DFT code, r²SCAN+SOC single point with density of states (6 atoms, 243 k-points, 1,944-point k-mesh for the density of states): 18 s on 16 vCPUs (AMD EPYC).", "Together these used 19 vCPU-minutes."]}}